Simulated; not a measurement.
{"formula": "Rh2CuSn2", "space_group": "Pmma", "property": "optical response and colour of a metal", "method": {"name": "r²SCAN", "program": "dft", "known_error": "In our tests on 21 metals, its reflectance near 633 nm missed the measured one by 4 percentage points in the median, but by 19 to 28 in copper, TiN and AuAl₂, and in an earlier test by 38 in VN."}, "notes": ["The spectrum is that of independent particles, without local fields or spin–orbit coupling. The free electrons' damping isn't calculated, but taken as 0.1 eV. The transitions between bands are smeared by 0.1 eV, and their lifetimes, which would smooth peaks and dips, are left out.", "A reflectance is a flat surface's at normal incidence, and the colour is that of its mirror reflection in daylight. They and ε are means over polarisations. The film is free-standing and has that mean ε, and the sunlight is AM1.5G. The sphere is far smaller than the wavelength, and a value for a range is a mean over photon energy.", "r²SCAN puts the filled d bands of Cu too high, so any transitions from them begin too low, in a true metal by some tenths of an eV.", "The lowest plasmon is taken as the first energy at which ε₁ rises through zero with an ε₂ under 2, or under 5 if that zero is sharp. The strongest peak of energy loss can lie far higher. Over 8 eV ε₁ often grazes zero, so the plasmon can be many eV wide, and another zero could have counted. Its energy hasn't been tested against measurement."], "structure": {"cell": {"a": 5.5, "b": 4.142, "c": 7.527}, "sites": [["Rh", "2a", 0, 0, 0], ["Rh", "2e", 0.25, 0, 0.354], ["Cu", "2d", 0, 0.5, 0.5], ["Sn", "2e", 0.25, 0, 0.6975], ["Sn", "2f", 0.25, 0.5, 0.133]], "relaxed_in": "r²SCAN", "starting_structure": "a calculated one, made by putting other elements into a structure from the Materials Project or the Crystallography Open Database and relaxing it with the learned potential PET-OMat"}, "values": {"unscreened_plasma_energy_of_free_electrons_eV": 4.64, "least_unscreened_plasma_energy_over_polarisations_eV": 3.51, "polarisation_of_plasmon_and_onset": "along b", "lowest_plasmon_eV": 13.9, "interband_onset_eV": null, "reflectance_percent": {"450 nm": 41, "550 nm": 44, "633 nm": 47, "650 nm": 49}, "permittivity_at_633_nm": {"ε1": 1.2, "ε2": 11}, "interband_ε2": {"0.5 eV": 54, "0.75 eV": 32, "1 eV": 23, "1.25 eV": 19, "1.5 eV": 14, "2 eV": 11, "3 eV": 11, "5 eV": 10}, "colour_CIELAB": {"L*": 72, "a*": 1, "b*": 3, "C*": 3}, "sunlight_absorbed_by_an_opaque_piece_percent": 45, "daylight_through_a_10_nm_film_percent": 36, "width_of_hyperbolic_range_eV": 0.0, "absorption_of_a_small_sphere_in_water_um2_per_um3": {"400 to 700 nm": 19, "700 to 1350 nm": 6.5}, "mean_interband_ε2_from_800_to_2500_nm": 25}, "ground_state": {"method": "r²SCAN", "program": "dft", "energy_above_hull_meV_per_atom": 31, "magnetic_order": "none"}, "notes_on_the_results": {"notes": ["The free electrons' plasma energy is 4.64 eV (3.9 along a, 6.1 along b and 3.5 along c). The plasmon is given for light polarised along b, where the crystal conducts best. That polarisation's ε₁ first rises through zero at 2.81 eV, but with an ε₂ of 8.8 that is too damped to count as a plasmon. The lowest zero that is sharp, or has little loss, is the plasmon at 13.90 eV.", "For light polarised along b, the ε₂ of the transitions between bands is already over 1 at 0.3 eV, the lowest energy that is looked at, so no onset is given. A clear window, in which it stays under 1 just above the plasmon, is looked for only where the plasmon lies under 5 eV.", "At 633 nm, by axis, ε is 4.6 + 12i along a, −5.9 + 7.8i along b and 4.9 + 14i along c. Depending on the polarisation, it reflects 39% along a, 59% along b and 43% along c, a contrast of 20 points.", "The absorption of a small sphere of it in water has no strong, clear peak between 0.5 and 5 eV, but rises to 43 μm² per μm³ by 5 eV. The sphere's plasmon needs ε₁ near −3.5 and a small ε₂.", "From 0.96 eV to 2.80 eV, ε₁ is negative for one polarisation and positive for another, and that is the widest of several such stretches. But to count as hyperbolic it has to be larger in size than ε₂ in both, and no such range is 0.05 eV wide. Within that stretch it comes nearest at 2.08 eV, where ε is 5.8 + 12i along a, −4.2 + 8.2i along b and 5.9 + 14i along c."]}, "run_times": {"this_property": ["r²SCAN single point with independent-particle optics (10 atoms, 360 k-points, 180-point k-mesh for the optics, 155 bands, k·p interpolation between the k-points): 2.3 min on 4 vCPUs (AMD EPYC)."]}}